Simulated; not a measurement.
{"title": "On fluorinated rutile SnO₂(110), with 9.3 F per nm², one Sn atom takes 2 NH₃", "sort": "ligand addition", "process": "A model of a step in thermal atomic layer etching. Materials and reagents are varied systematically, so this pair needn't be a known or workable etch.", "surface": "fluorinated rutile SnO₂(110), with 9.3 F per nm². The reacting atom is one of the top Sn atoms, chosen for its bonds to F. It starts with 5 O and 1 F as neighbours, of which 1 F is terminal.", "notation": "Each energy is that of its equation's right side less the left, so it's negative where energy is released. What isn't in square brackets is a gas.", "series": [{"series": "On fluorides and fluorinated surfaces, a metal atom takes 2 NH₃", "what_changes": "the surface", "here": "fluorinated rutile SnO₂(110), with 9.3 F per nm²"}, {"series": "On fluorinated rutile SnO₂(110), with 9.3 F per nm², one Sn atom takes 2 of a neutral base", "what_changes": "the ligand", "here": "NH₃"}, {"series": "On fluorinated rutile SnO₂(110), with 9.3 F per nm², one Sn atom takes one NH₃ after another", "what_changes": "their number", "here": 2}], "method": {"slab": "The slab was cut from the bulk crystal, with 4 trilayers, of which the lowest 2 are held. Some of the top layer's O were each exchanged for two F, at places that were sought with the learned potential PET-MAD and ranked in r²SCAN+rVV10. Its back has the same ending, which is held too. For this record DFT relaxed all but the 78 held atoms of the slab's 156 (Sn₄₈O₈₄F₂₄), in a periodic cell of 11.71 by 11.71 Å at 70° (1.29 nm²) that is 35 Å high.", "dft": "Plane-wave PAW DFT in our DFT code, with a cutoff of 570 eV (around which the plane waves fade out), the Γ point alone, Gaussian smearing of 0.02 eV and a dipole correction. Each gas is one molecule in a box, at the same cutoff. Structures were converged on r²SCAN+rVV10's own forces, to 0.03 eV/Å unless a doubt says otherwise, by our optimiser, in which a learned potential only chooses the next point. Each energy is then a single point with a search for lower electronic states, magnetic ones included. The values in HSE06-D3(BJ), rev-vdW-DF2, RPBE and ωB97M-V are such single points on r²SCAN+rVV10's structures, and not those methods' own minima or saddles. RPBE has no dispersion term, so can put a state that dispersion binds, as it does a large adsorbed molecule, far too high.", "search": "Each changed surface was searched with the potential PET-MAD-S 1.6, learned from r²SCAN without spin, with D3(BJ) added, in 192 to 768 relaxations from random starts, short hot dynamics, ligands placed anew and hops of anions. Only forms in which every ligand is whole and bonded to the reacting atom, and no other metal atom has moved by over 1.6 Å, were counted. Those counts include a deeper search, from new starts and with more moves of anions, for the surface with 2 NH₃ on its Sn atom and the surface without its Sn atom and 4 F. The vacancy was also searched without the limit on moves, which gained 0.1 eV at most. Molecules' shapes and spins were searched with the learned potential OrbMol-v2. DFT relaxed the lowest one or few of each, and its own lowest is given. A lower form may exist."}, "known_errors": ["This sort of step hasn't been checked against measurements on surfaces.", "A search with twice the effort and another seed led DFT to a form of one of the changed surfaces over 0.1 eV lower in 11 of 46 repeated cases (by up to 1.33 eV). Those repeats were made without any deeper search. On halides, slabs with 1.5 to 2.1 times the atoms changed 12 cases' energies by 0.076 eV on average (2.1% of their mean size), and by at most 0.22. VASP, on the same structures and where it found the same total moments, changed 26 cases' energies by 0.035 eV on average (1.3% of their mean size), and by at most 0.18. A finer k-mesh changed 24 cases' energies by 0.007 eV on average (0.2% of their mean size), and by at most 0.08.", "With two or more ligands on the atom, one search alone can miss a far lower form. ", "Molecules and crystals passed our check of the changes between like cases, against measured or tabulated enthalpies, which include the vibrations that these energies lack. r²SCAN+rVV10's mean errors, with their shares of the enthalpies' mean size, were 0.17 eV (5%) for 19 sublimations of halides, 0.10 eV (9%) for 13 gaseous dimers and adducts, 0.31 eV (33%) for 9 gas reactions that each exchange two to four F for Cl (half of it from InF₃ alone) and 0.33 eV (35%) for 4 reactions that form gaseous acetylacetonates. In the first two groups its values mostly lie above the enthalpies. On r²SCAN+rVV10's structures the four shares were 4, 8, 50 and 52% in HSE06-D3(BJ); 11, 10, 39 and 46% in rev-vdW-DF2; 43, 42, 41 and 53% in RPBE; 4, 5, 35 and 24% in ωB97M-V.", "Energies are electronic ones, extrapolated to no smearing, with no zero-point, thermal or entropy terms and no spin–orbit coupling. They hold for this slab and coverage, and the slab's size wasn't varied for this case.", "These are differences between minima. No barrier was calculated, nor any decomposition of the ligands, and each gas is the one written molecule, though some would condense or form larger ones."], "doubts": ["Binding on this face changes with the number of layers. On the bare slab, split water is bound about 0.1 eV (6%) more weakly than with five or six."], "values": [{"quantity": "energy to take up the last ligand", "definition": "[the surface with 1 NH₃ on its Sn atom] + NH₃ → [the surface with 2 NH₃ on its Sn atom]", "eV": {"r²SCAN+rVV10": 0.46, "HSE06-D3(BJ)": 0.57, "rev-vdW-DF2": 0.46, "RPBE": 0.99, "ωB97M-V": 0.52}, "agreement": "The 4 methods with dispersion agree on the sign, and span 0.11 eV, or 24% of r²SCAN+rVV10's value. RPBE, without dispersion, has the same sign as r²SCAN+rVV10."}, {"quantity": "energy for the atom to leave with its ligands", "definition": "[the surface with 2 NH₃ on its Sn atom] → [the surface without its Sn atom and 4 F] + SnF₄(NH₃)₂", "eV": {"r²SCAN+rVV10": 3.99, "HSE06-D3(BJ)": 3.81, "rev-vdW-DF2": 2.91, "RPBE": 0.25, "ωB97M-V": 4.08}, "agreement": "The 4 methods with dispersion agree on the sign, and span 1.17 eV, or 29% of r²SCAN+rVV10's value. RPBE, without dispersion, has the same sign as r²SCAN+rVV10."}, {"quantity": "energy for the atom to leave as its plain halide", "definition": "[the starting surface] → [the surface without its Sn atom and 4 F] + SnF₄", "eV": {"r²SCAN+rVV10": 5.96, "HSE06-D3(BJ)": 5.73, "rev-vdW-DF2": 4.69, "RPBE": 2.67, "ωB97M-V": 5.98}, "agreement": "The 4 methods with dispersion agree on the sign, and span 1.29 eV, or 22% of r²SCAN+rVV10's value. RPBE, without dispersion, has the same sign as r²SCAN+rVV10."}, {"quantity": "energy of the whole removal from this site", "definition": "[the starting surface] + 2 NH₃ → [the surface without its Sn atom and 4 F] + SnF₄(NH₃)₂", "eV": {"r²SCAN+rVV10": 3.38, "HSE06-D3(BJ)": 3.39, "rev-vdW-DF2": 2.46, "RPBE": 1.02, "ωB97M-V": 3.58}, "agreement": "The 4 methods with dispersion agree on the sign, and span 1.12 eV, or 33% of r²SCAN+rVV10's value. RPBE, without dispersion, has the same sign as r²SCAN+rVV10."}], "notes": ["In the search for the surface with 1 NH₃ on its Sn atom, the learned potential met a form 0.14 eV below its own lowest, in which a ligand was no longer bonded to the reacting atom, and which DFT didn't calculate. That form was passed over, so the state may be metastable.", "With 1 NH₃, 1 of the surface's own F has gone to a new site, and that state's energy includes this, on which the methods can differ much.", "In the search for the surface with 2 NH₃ on its Sn atom, the learned potential met a form 1.58 eV below its own lowest, in which a ligand was no longer bonded to the reacting atom, and which DFT didn't calculate. That form was passed over, so the state may be metastable.", "With 2 NH₃, 1 of the surface's own F has gone to a new site, and that state's energy includes this, on which the methods can differ much.", "In r²SCAN+rVV10 the last NH₃'s uptake costs energy. Only forms that hold it on this Sn atom were counted, so that state may be a forced one, whose energy includes the cost of opening the site, or a lower form was missed."], "states": {"about": "All of these are r²SCAN+rVV10's, unless a key names another method. An atom's number is its place in the cell, and a bonded neighbour is any atom within about 1.3 times the sum of the covalent radii. A slab's gap and edges are those of the whole thin slab at its k-points, surface states and underside included, so they aren't the material's own. Where a molecule has no bound empty level, its LUMO is a state of its box. The dipole is the whole cell's, and is positive where its positive end is on top. Numbers differ from state to state. Positions are those of the reacting atom, its ligands and their bonded neighbours, or of the atoms around a vacancy, with the vacuum along +z.", "each": [{"state": "the starting surface", "formula": "Sn₄₈O₈₄F₂₄", "bonded_neighbours_Å": {"Sn139": "F151 1.90, O109 2.09, O123 2.09, O131 2.09, O127 2.09, O121 2.09"}, "bonds_that_tie_it_to_the_surface_Å": {"Sn139": [2.09, 2.09, 2.09, 2.09, 2.09]}, "bader_charges_e": {"Sn139": 2.65}, "gap_eV": {"r²SCAN+rVV10": 2.17, "HSE06-D3(BJ)": 3.29}, "band_edges_from_the_vacuum_eV": {"r²SCAN+rVV10": {"highest_filled": -9.93, "lowest_empty": -7.76}, "HSE06-D3(BJ)": {"highest_filled": -10.93, "lowest_empty": -7.64}}, "dipole_e_Å": -0.01, "positions_Å": "O109 7.16 0.92 16.07; O121 9.24 0.74 18.04; O123 6.62 -1.09 18.04; O127 5.08 1.10 18.04; O131 7.70 2.94 18.04; Sn139 7.16 0.92 18.15; F151 7.16 0.92 20.05"}, {"state": "the surface with 1 NH₃ on its Sn atom", "formula": "Sn₄₈NH₃O₈₄F₂₄", "other_starts_relaxed_by_dft_lie_higher_by_eV": [0.0, 0.29], "bonded_neighbours_Å": {"Sn139": "O109 2.05, O127 2.05, O121 2.07, O123 2.08, O131 2.08, N157 2.17"}, "bonds_that_tie_it_to_the_surface_Å": {"Sn139": [2.05, 2.05, 2.07, 2.08, 2.08]}, "ligands'_bonds_to_metal_atoms_Å": ["NH₃: N157–Sn139 2.17"], "rise_from_its_starting_place_Å": -0.09, "bader_charges_e": {"Sn139": 2.57, "N157": -1.21, "sum over the ligands": 0.23}, "gap_eV": {"r²SCAN+rVV10": 2.18, "HSE06-D3(BJ)": 3.3}, "dipole_e_Å": 0.58}, {"state": "the surface with 2 NH₃ on its Sn atom", "formula": "Sn₄₈N₂H₆O₈₄F₂₄", "other_starts_relaxed_by_dft_lie_higher_by_eV": [0.02, 0.21, 0.34], "bonded_neighbours_Å": {"Sn139": "O131 2.09, O123 2.09, O127 2.10, O121 2.10, O109 2.30, N157 2.37, N161 2.38"}, "bonds_that_tie_it_to_the_surface_Å": {"Sn139": [2.09, 2.09, 2.1, 2.1, 2.3]}, "ligands'_bonds_to_metal_atoms_Å": ["NH₃: N157–Sn139 2.37", "NH₃: N161–Sn139 2.38"], "rise_from_its_starting_place_Å": 0.26, "bader_charges_e": {"Sn139": 2.55, "N157": -1.16, "N161": -1.15, "sum over the ligands": 0.3}, "gap_eV": {"r²SCAN+rVV10": 2.12, "HSE06-D3(BJ)": 3.23}, "band_edges_from_the_vacuum_eV": {"r²SCAN+rVV10": {"highest_filled": -8.5, "lowest_empty": -6.38}, "HSE06-D3(BJ)": {"highest_filled": -9.47, "lowest_empty": -6.24}}, "dipole_e_Å": 0.98, "positions_Å": "O109 7.16 0.92 16.12; O121 9.19 0.76 17.92; O123 6.64 -1.09 18.19; O127 5.13 1.08 17.92; O131 7.69 2.93 18.19; Sn139 7.16 0.92 18.41; N157 8.30 0.30 20.39; H158 9.02 -0.40 20.27; H159 7.71 -0.03 21.15; H160 8.78 1.16 20.67; N161 6.02 1.54 20.40; H162 5.29 2.24 20.27; H163 6.60 1.88 21.16; H164 5.54 0.68 20.68"}, {"state": "NH₃", "formula": "NH₃", "bader_charges_e": {"N1": -1.05}}, {"state": "the surface without its Sn atom and 4 F", "formula": "Sn₄₇O₈₄F₂₀", "other_starts_relaxed_by_dft_lie_higher_by_eV": [0.21, 0.46], "bonded_neighbours_Å": {"O109": "Sn85 1.97, Sn90 1.98", "O121": "Sn135 1.94, Sn143 1.95", "O131": "Sn136 1.94, Sn143 1.95", "O123": "Sn139 1.95, Sn133 1.95", "O127": "Sn139 1.95, Sn134 1.95", "Sn139": "O123 1.95, O127 1.95, O110 2.01, O126 2.16, O129 2.16", "Sn143": "O131 1.95, O121 1.95, O111 2.01, O122 2.11, O132 2.11", "Sn133": "O123 1.95, O128 2.04, O117 2.05, O115 2.06, F144 2.09, F149 2.15"}, "gap_eV": {"r²SCAN+rVV10": 1.68, "HSE06-D3(BJ)": 2.74}, "dipole_e_Å": 1.01, "positions_Å": "O109 7.17 0.92 16.01; O121 9.44 0.78 18.42; O123 6.51 -1.29 18.44; O127 4.86 1.07 18.44; O131 7.81 3.11 18.42; Sn133 7.75 -2.73 18.02; Sn139 4.66 -0.83 18.03; Sn143 9.67 2.67 18.02"}, {"state": "SnF₄(NH₃)₂", "formula": "SnN₂H₆F₄", "other_starts_relaxed_by_dft_lie_higher_by_eV": [0.1], "bonded_neighbours_Å": {"Sn1": "F2 1.94, F4 1.94, F5 1.94, F3 1.94, N10 2.22, N6 2.22"}, "bader_charges_e": {"Sn1": 2.7, "F2": -0.76, "F3": -0.76, "F4": -0.76, "F5": -0.76, "N6": -1.13, "N10": -1.13}, "homo_lumo_gap_eV": {"r²SCAN+rVV10": 6.56, "HSE06-D3(BJ)": 7.63}, "positions_Å": "Sn1 9.00 8.01 7.99; F2 10.38 8.50 6.71; F3 7.62 7.51 9.27; F4 8.85 9.86 8.55; F5 9.16 6.15 7.43; N6 7.44 8.33 6.45; H7 7.66 9.13 5.88; H8 6.54 8.47 6.90; H9 7.38 7.50 5.85; N10 10.56 7.68 9.54; H11 10.31 6.89 10.12; H12 10.63 8.51 10.12; H13 11.45 7.51 9.10"}, {"state": "SnF₄", "formula": "SnF₄", "bonded_neighbours_Å": {"Sn1": "F5 1.88, F4 1.88, F2 1.88, F3 1.88"}, "bader_charges_e": {"Sn1": 2.72, "F5": -0.68}}]}, "run_times": ["r²SCAN+rVV10 relaxation in our DFT code, with the learned potential PET-MAD choosing the steps, 13 runs (151 to 164 atoms): 72 to 301 s each on 16 vCPUs (AMD EPYC, Intel Xeon).", "r²SCAN+rVV10 single point in our DFT code, with a search for lower electronic states, 13 runs (151 to 164 atoms): 98 to 247 s each on 16 vCPUs (AMD EPYC, AMD EPYC 9755, Intel Xeon, Intel Xeon 6975P-C).", "search for low forms with the learned potential PET-MAD and D3(BJ), 7 runs (151 to 164 atoms): 1,807 to 5,797 s each on 16 vCPUs (AMD EPYC, Intel Xeon).", "search for low forms with the learned potential PET-MAD and D3(BJ) (156 atoms): 2,001 s on 32 vCPUs (Intel Xeon).", "rev-vdW-DF2 single point in our DFT code, with a search for lower electronic states, 5 runs (151 to 164 atoms): 67 to 197 s each on 16 vCPUs (AMD EPYC, Intel Xeon).", "RPBE single point in our DFT code, with a search for lower electronic states, 5 runs (151 to 164 atoms): 55 to 121 s each on 16 vCPUs (AMD EPYC, Intel Xeon).", "HSE06-D3(BJ) single point in our DFT code, with a search for lower electronic states (156 atoms): 15 s on one H200.", "ωB97M-V single point in our DFT code, with a search for lower electronic states (156 atoms): 35 s on one H200.", "HSE06-D3(BJ) single point in our DFT code, with a search for lower electronic states, 3 runs (151 to 160 atoms): 732 to 964 s each on 16 vCPUs (AMD EPYC, AMD EPYC 9755, Intel Xeon).", "ωB97M-V single point in our DFT code, with a search for lower electronic states, 3 runs (151 to 160 atoms): 1,204 to 2,085 s each on 16 vCPUs (AMD EPYC, AMD EPYC 9755, Intel Xeon).", "HSE06-D3(BJ) single point in our DFT code, with a search for lower electronic states (164 atoms): 20 s on one H100.", "ωB97M-V single point in our DFT code, with a search for lower electronic states (164 atoms): 46 s on one H100.", "search for a molecule's low forms with the learned potential OrbMol-v2, 3 runs (5 to 13 atoms): 13 to 36 s each on 8 vCPUs (AMD EPYC).", "r²SCAN+rVV10 relaxation of a molecule in our DFT code, with the learned potential OrbMol-v2 choosing the steps, 4 runs (4 to 13 atoms): 15 to 73 s each on 16 vCPUs (AMD EPYC, Intel Xeon).", "r²SCAN+rVV10 single point of a molecule in our DFT code, with a search for lower electronic states, 4 runs (4 to 13 atoms): 35 to 164 s each on 8 vCPUs (AMD EPYC, Intel Xeon).", "rev-vdW-DF2 single point of a molecule in our DFT code, with a search for lower electronic states, 3 runs (4 to 13 atoms): 20 to 137 s each on 8 vCPUs (AMD EPYC, Intel Xeon).", "RPBE single point of a molecule in our DFT code, with a search for lower electronic states, 3 runs (4 to 13 atoms): 10 to 56 s each on 8 vCPUs (AMD EPYC, Intel Xeon).", "HSE06-D3(BJ) single point of a molecule in our DFT code, with a search for lower electronic states (4 atoms): 23 s on 8 vCPUs (AMD EPYC).", "ωB97M-V single point of a molecule in our DFT code, with a search for lower electronic states (4 atoms): 68 s on 8 vCPUs (AMD EPYC).", "HSE06-D3(BJ) single point of a molecule in our DFT code, with a search for lower electronic states (13 atoms): 10 s on one H100.", "ωB97M-V single point of a molecule in our DFT code, with a search for lower electronic states (13 atoms): 21 s on one H100.", "HSE06-D3(BJ) single point of a molecule in our DFT code, with a search for lower electronic states (5 atoms): 10 s on one H200.", "ωB97M-V single point of a molecule in our DFT code, with a search for lower electronic states (5 atoms): 13 s on one H200."]}